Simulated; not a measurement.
{"formula": "KSn2Cl5", "space_group": "I4/mcm", "property": "band gap under pressure", "method": {"name": "r²SCAN+rVV10, from cells of slightly less and more volume with the shape and atoms relaxed, at 0 K", "program": "dft", "known_error": "In our tests of r²SCAN on nine mostly stiff crystals without moments, the gap's dE/d ln V was on average 1.0 eV from the measured one and its dE/dP 7 meV per GPa, though a soft crystal's error per GPa can be many times that."}, "notes": ["The slopes leave out spin–orbit coupling, which can change them.", "The remaining notes are on the crystal's structure and ground state.", "The gap of a halide in r²SCAN+rVV10 is typically 25 to 35% too narrow, by our tests."], "values": {"gap_slope_with_pressure_meV_per_GPa": -87.5, "gap_slope_with_log_volume_eV": 1.55, "least_direct_gap_slope_with_log_volume_eV": 1.01, "hydrostatic_bulk_modulus_GPa": 17.7}, "structure": {"cell": {"a": 7.92, "c": 13.712}, "sites": [["K", "4a", 0, 0, 0.25], ["Sn", "8h", 0.1723, 0.6723, 0], ["Cl", "4c", 0, 0, 0], ["Cl", "16l", 0.168, 0.668, 0.3626]], "relaxed_in": "r²SCAN+rVV10", "starting_structure": "a calculated one from the Materials Project"}, "ground_state": {"method": "r²SCAN+rVV10", "program": "dft", "energy_above_hull_meV_per_atom": 0, "band_gap_eV": 3.16, "band_gap_with_spin_orbit_eV": 3.1, "magnetic_order": "none"}, "notes_on_the_results": {"notes": ["With 2% less and more volume (steps of 0.02 in ln V), and the shape and atoms relaxed, the pressure changes by +0.38 and −0.33 GPa, which is a bulk modulus of 17.7 GPa. Each 1% of volume changes a by 0.25% and c by 0.49%.", "The r²SCAN+rVV10 gap changes by −32 meV when squeezed and by +30 meV when stretched, so dE/d ln V is 1.55 eV and dE/dP is −87.5 meV per GPa.", "The least direct gap changes by −21 meV when squeezed and by +19 meV when stretched, so its dE/d ln V is 1.01 eV and its dE/dP is −57.0 meV per GPa."]}, "run_times": {"this_property": ["r²SCAN+rVV10 relaxation in a fixed cell, 5 runs (16 atoms, 5×5×5 k-mesh): from 10 s (1 step) to 15 s (4 steps) on 16 vCPUs (AMD EPYC), summing to 61 s.", "r²SCAN+rVV10 single point with band energies, 3 runs (16 atoms, 3×3×3 k-mesh, bands at 34 k-points): 7 to 8 s each on 16 vCPUs (AMD EPYC), summing to 23 s.", "Together these used 22 vCPU-minutes."]}}